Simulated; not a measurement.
{"formula": "Mg2Ag7Sn2", "space_group": "C2/m", "property": "Bader charges", "method": {"name": "r²SCAN, with Bader's analysis of the density", "program": "our DFT code", "known_error": "In our tests on over 100 crystals, our DFT code's and VASP's mean charges of an element differed by 0.01 e in the median, and by about 0.3 e at most, in perchlorates, where our DFT code's match a calculation with all the electrons."}, "notes": ["Sites are numbered by element in the order of the structure's list, and are given only where an element's atoms differ by 0.05 e or more.", "A Bader charge is not an oxidation state: in a salt it's usually smaller, and in an alloy it also counts how the atoms share the space.", "Our own script averages the atoms' charges, and gives any maximum of the density on a bond between two like atoms of a non-metal or metalloid to those atoms.", "Electrons between the atoms, as in an electride, count as an atom's unless the density has a maximum there.", "The values leave out spin–orbit coupling.", "The remaining notes are on the crystal's structure and ground state.", "r²SCAN puts grey tin, the reference for Sn, about 0.1 eV per atom too far below white tin, the metal (against the real difference in Mehl et al., arXiv:2010.07168). So a metal's formation energy can be about 0.1 eV too high for each Sn atom, as our fit to measured intermetallics also finds, with a wide scatter. That changes its energy above the hull only where elemental Sn is a competing phase."], "values": {"mean_charges_e": {"Mg": 1.56, "Ag": -0.44, "Sn": -0.01}, "charges_of_unlike_sites_e": {"Ag1": -0.31, "Ag2": -0.3, "Ag3": -0.55}, "mean_basin_volumes_Å3": {"Mg": 7.0, "Ag": 21.7, "Sn": 24.5}}, "structure": {"cell": {"a": 9.82, "b": 9.635, "c": 5.079, "beta": 116.44}, "sites": [["Mg", "4g", 0, 0.2233, 0], ["Ag", "2c", 0, 0, 0.5], ["Ag", "4i", 0.4094, 0, 0.6803], ["Ag", "8j", 0.1656, 0.2441, 0.6573], ["Sn", "4i", 0.257, 0, 0.0448]], "relaxed_in": "r²SCAN", "starting_structure": "a calculated one from the Alexandria database"}, "ground_state": {"method": "r²SCAN", "program": "our DFT code", "energy_above_hull_meV_per_atom": 74, "magnetic_order": "none"}, "run_times": {"this_property": ["Our DFT code, r²SCAN single point with Bader charges (11 atoms, 486 k-points): 16 s on 16 vCPUs (AMD EPYC)."]}}